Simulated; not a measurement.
{"formula": "SrAu2O4", "space_group": "I4_1/a", "property": "Seebeck coefficient against doping and temperature", "of": {"carriers": "holes"}, "method": {"name": "Boltzmann equation at a constant relaxation time, on r²SCAN's bands with spin–orbit coupling", "program": "The DFT code and BoltzTraP2 26.3.1"}, "notes": ["BoltzTraP2 interpolated the bands from 76 k-points that symmetry leaves distinct, and misses further points near the edges by about 1 meV.", "Each mass is that of one parabolic band with as many holes and the same conductivity or Seebeck coefficient.", "The values without an axis are for grains of all orientations side by side.", "While one sign of carrier conducts, the coefficient depends on how the relaxation time changes with energy, and not on its length. The second set of values has scattering in proportion to the density of states, which in doped crystals missed measurements by more, nearly always falling short, and sometimes had the wrong sign.", "Doping only moves the Fermi level in the static crystal's bands, which is crude at 10²¹ per cm³. Phonon drag and polarons are left out, and whether the crystal can be so doped or so heated isn't calculated.", "The remaining notes are on the crystal's structure and ground state.", "In our tests on compounds of Rh, Ir, Pd, Pt or Au with oxygen or a halogen, the gap in r²SCAN was typically 30 to 50% narrower than HSE06's, which may itself be too wide.", "With spin–orbit coupling a gap in r²SCAN is usually too narrow, so it needn't be nearer the real one than the gap without."], "caution": "Some of these results are doubtful; see the notes after them.", "values": {"net_doping_per_cm3": [1e+18, 1e+19, 1e+20, 1e+21], "seebeck_coefficient_microvolt_per_K": {"300 K": [679, 483, 298, 166], "600 K": [822, 624, 427, 240], "900 K": [869, 671, 473, 278]}, "seebeck_coefficient_with_scattering_by_density_of_states_microvolt_per_K": {"300 K": [558, 360, 171, 34], "600 K": [712, 514, 319, 151], "900 K": [797, 600, 403, 220]}, "seebeck_coefficient_by_axis_microvolt_per_K": {"a": {"300 K": [669, 472, 288, 168], "600 K": [823, 625, 428, 243], "900 K": [870, 672, 474, 278]}, "c": {"300 K": [691, 494, 308, 164], "600 K": [822, 623, 426, 238], "900 K": [869, 671, 473, 277]}}, "conductivity_over_relaxation_time_1e18_per_ohm_m_s": {"300 K": [0.0062, 0.061, 0.57, 4.1], "600 K": [0.0037, 0.037, 0.37, 3.4], "900 K": [0.0032, 0.032, 0.32, 3.1]}, "conductivity_over_relaxation_time_by_axis_1e18_per_ohm_m_s": {"a": {"300 K": [0.0049, 0.049, 0.45, 3.0], "600 K": [0.0029, 0.029, 0.28, 2.6], "900 K": [0.0025, 0.025, 0.25, 2.4]}, "c": {"300 K": [0.0088, 0.087, 0.83, 6.3], "600 K": [0.0055, 0.055, 0.54, 5.0], "900 K": [0.0047, 0.047, 0.47, 4.5]}}, "undoped_seebeck_coefficient_microvolt_per_K": {"900 K": -360}, "undoped_seebeck_coefficient_with_scattering_by_density_of_states_microvolt_per_K": {"900 K": -586}, "undoped_seebeck_coefficient_by_axis_microvolt_per_K": {"a": {"900 K": -515}, "c": {"900 K": -70}}, "undoped_conductivity_over_relaxation_time_1e18_per_ohm_m_s": {"900 K": 0.00011}, "undoped_conductivity_over_relaxation_time_by_axis_1e18_per_ohm_m_s": {"a": {"900 K": 0.0001}, "c": {"900 K": 0.00011}}, "undoped_carriers_of_each_sign_per_cm3": {"900 K": 1.1e+16}, "fermi_level_below_the_valence_band_top_eV": {"300 K": [-0.13, -0.07, -0.01, 0.06], "600 K": [-0.35, -0.24, -0.12, 0.01], "900 K": [-0.59, -0.41, -0.23, -0.05]}, "conductivity_mass_in_electron_masses": {"300 K": [4.5, 4.6, 4.9, 6.8], "600 K": [7.5, 7.6, 7.6, 8.3], "900 K": [8.8, 8.8, 8.8, 9.1]}, "seebeck_mass_in_electron_masses": {"300 K": [4.2, 4.3, 4.6, 7.1], "600 K": [6.4, 6.4, 6.4, 6.8], "900 K": [6.1, 6.1, 6.1, 6.1]}, "highest_power_factor_over_relaxation_time_1e10_W_per_m_K2_s": {"300 K": 11, "600 K": 20, "900 K": 24}, "doping_at_that_power_factor_per_cm3": {"300 K": 1e+21, "600 K": 1e+21, "900 K": 1e+21}, "seebeck_coefficient_at_that_power_factor_microvolt_per_K": {"300 K": 166, "600 K": 240, "900 K": 278}, "gap_of_these_bands_eV": 1.84}, "structure": {"origin_choice": 2, "cell": {"a": 6.213, "c": 10.188}, "sites": [["Sr", "4a", 0, 0.25, 0.125], ["Au", "8d", 0, 0, 0.5], ["O", "16f", 0.151, 0.4692, 0.3268]], "relaxed_in": "r²SCAN", "starting_structure": "a measured one from the Crystallography Open Database"}, "ground_state": {"method": "r²SCAN", "program": "dft", "energy_above_hull_meV_per_atom": 0, "magnetic_order": "none"}, "notes_on_the_results": {"notes": ["The bands have a gap of 1.84 eV, against a gap of 1.95 eV without spin–orbit coupling.", "Within 0.3 eV of their top, the valence bands have maxima at Γ (one valley), at Γ (one valley, 0.14 eV lower), at the zone-boundary point k = (0.5, 0.5, 0) (2 valleys, 0.18 eV lower) and at a point near k = (0.01, 0.18, 0) (one valley, 0.23 eV lower). Here k is in the reciprocal axes of the conventional cell. Valleys with a barrier of under 15 meV between them count as one.", "The undoped values hang on the gap, and the coefficient above all on the assumption that electrons and holes have the same relaxation time. At 900 K they hold only for a perfect crystal, since a real one's defects can outnumber so few carriers. At 900 K the coefficient can be tens of μV/K off, since the sums count no state over 18 kT from the Fermi level. At 300 and 600 K the gap is too wide for the sums to give them.", "The highest power factor is sought among the dopings of 10¹⁷ to 10²¹ per cm³ that give the coefficient the carriers' own sign, and leave the Fermi level within 0.5 eV of the gap. At 300, 600 and 900 K it is still rising at one of those limits."], "on_the_method": {"known_error": "In our only tests with gaps over 1 eV in r²SCAN, on three oxides and TiCoSb, whose gaps reach 2.2 eV, it fell short of all 14 measured coefficients, typically by a third."}}, "run_times": {"this_property": ["r²SCAN+SOC single point with band energies, 2 runs (14 atoms, 4×4×4 k-mesh): 15 s (bands at 34 k-points) and 23 s (bands at 70 k-points) on 16 vCPUs (AMD EPYC).", "BoltzTraP2, band interpolation and Boltzmann transport (14 atoms, 12 bands, 76 irreducible k-points): 6 s on 4 vCPUs (AMD EPYC).", "BoltzTraP2, band interpolation and search for valleys (14 atoms, 12 bands, 76 irreducible k-points): 2 s on 4 vCPUs (AMD EPYC).", "Together these used 11 vCPU-minutes."]}}